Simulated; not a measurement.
{"formula": "Sc8Fe2Zn", "space_group": "Imm2", "property": "electric field gradients and quadrupole couplings", "method": {"name": "r²SCAN", "program": "dft", "known_error": "In our tests on 74 crystals, none a known magnet or with a U, 83 quadrupole couplings lay typically 10% from the measured ones, but small ones can be far off, and in four salts with nearly degenerate d orbitals Fe's Mössbauer splittings were mostly 1.6 to 3 times too large."}, "notes": ["The gradients are for atoms at rest. Vzz is the tensor's principal value of largest size. A coupling is the size of eQVzz/h, for the isotope's tabulated quadrupole moment Q (Stone, IAEA, INDC(NDS)-0833, 2021). A site's number counts its element's sites in the structure's order.", "The gradients are those of the magnetic state, whose order, uneven filling of the orbitals or slight distortion can give a site a gradient or an asymmetry that the structure's symmetry forbids. Where it makes a site's atoms differ, the largest is given. An NQR line leaves out the hyperfine field of that order, which would split it.", "The remaining notes are on the crystal's structure and ground state.", "r²SCAN puts the magnetic metals Cr, Fe and Co too low in energy beside many of their compounds, so one that has been made can seem unstable, most of all where that element is among its competing phases.", "r²SCAN can give a metal moments that are too large, or that the real one lacks, and can choose the wrong order."], "caution": "Some of these results are doubtful; see the notes after them.", "values": {"sites": {"Sc1": {"Vzz_1e21_V_per_m2": -1.25, "asymmetry": 0.04, "Vzz_axis": "along b", "isotope": "45Sc", "quadrupole_coupling_size_MHz": 6.65, "highest_NQR_line_MHz": 1.43}, "Sc2": {"Vzz_1e21_V_per_m2": -2.66, "asymmetry": 0.19, "Vzz_axis": "along b", "isotope": "45Sc", "quadrupole_coupling_size_MHz": 14.1, "highest_NQR_line_MHz": 3.02}, "Sc3": {"Vzz_1e21_V_per_m2": -1.6, "asymmetry": 0.47, "Vzz_axis": "towards a neighbouring Fe", "isotope": "45Sc", "quadrupole_coupling_size_MHz": 8.5, "highest_NQR_line_MHz": 1.78}, "Sc4": {"Vzz_1e21_V_per_m2": 2.3, "asymmetry": 0.02, "Vzz_axis": "at 81° to its shortest bond (to Fe)", "isotope": "45Sc", "quadrupole_coupling_size_MHz": 12.2, "highest_NQR_line_MHz": 2.62}, "Sc5": {"Vzz_1e21_V_per_m2": -1.89, "asymmetry": 0.39, "Vzz_axis": "at 14° to its shortest bond (to Fe)", "isotope": "45Sc", "quadrupole_coupling_size_MHz": 10.1, "highest_NQR_line_MHz": 2.12}, "Fe": {"Vzz_1e21_V_per_m2": -6.52, "asymmetry": 0.32}, "Zn": {"Vzz_1e21_V_per_m2": -3.61, "asymmetry": 0.04, "isotope": "67Zn", "quadrupole_coupling_size_MHz": 10.7, "highest_NQR_line_MHz": 3.19}}}, "structure": {"cell": {"a": 4.789, "b": 14.56, "c": 6.493}, "sites": [["Sc", "2a", 0, 0, 0], ["Sc", "2b", 0, 0.5, 0.2086], ["Sc", "4d", 0, 0.1607, 0.6242], ["Sc", "4d", 0, 0.2104, 0.0937], ["Sc", "4d", 0, 0.3881, 0.7813], ["Fe", "4d", 0, 0.3354, 0.3994], ["Zn", "2a", 0, 0, 0.4133]], "relaxed_in": "r²SCAN", "starting_structure": "a calculated one from the Alexandria database"}, "ground_state": {"method": "r²SCAN", "program": "dft", "energy_above_hull_meV_per_atom": 79, "magnetic_order": "antiferromagnetic"}, "notes_on_the_results": {"notes": ["At Fe and Zn, a coarser mesh of k-points may change the gradient by up to a quarter, or by 0.04 × 10²¹ V/m² where it is small."]}, "run_times": {"this_property": ["r²SCAN single point with electric field gradients, 2 runs (22 atoms, spin-polarised): 1.8 min (216 k-points) and 3.2 min (420 k-points) on 16 vCPUs (AMD EPYC)."]}}